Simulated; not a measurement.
{"formula": "CaCoH4", "space_group": "Cmcm", "property": "band gap", "method": {"name": "HSE06, without phonons or spin–orbit coupling", "program": "dft", "known_error": "In our tests HSE06 and r²SCAN disagreed on which magnets are half-metals, as on Co₂MnSi and Co₂FeSi, and we have no test of one spin's gap against measurement."}, "notes": ["The run keeps the crystal's symmetry, so it could miss a gap that needs orbitals or charges to order.", "HSE06 exaggerates a metal's splitting of the spins, and can make a half-metal of one that really has no such gap, or no moments.", "The remaining notes are on the crystal's structure and ground state.", "r²SCAN can give a metal moments that are too large, or that the real one lacks, and can choose the wrong order.", "r²SCAN puts the magnetic metals Cr, Fe and Co too low in energy beside many of their compounds, so this crystal's energy above the hull may be too high."], "values": {"band_gap_eV": 0.0, "gap_of_one_spin_eV": 4.42, "sizes_of_the_largest_moments_within_atomic_spheres_μB": {"Co": 0.92}}, "structure": {"cell": {"a": 3.498, "b": 11.898, "c": 4.857}, "sites": [["Ca", "4c", 0, 0.3658, 0.25], ["Co", "4c", 0, 0.0922, 0.25], ["H", "4a", 0, 0, 0], ["H", "4c", 0, 0.586, 0.25], ["H", "8f", 0, 0.1859, 0.0254]], "relaxed_in": "r²SCAN", "starting_structure": "a calculated one from the Alexandria database"}, "ground_state": {"method": "r²SCAN", "program": "dft", "energy_above_hull_meV_per_atom": 44, "band_gap_eV": 0.0, "magnetic_order": "ferromagnetic"}, "notes_on_the_results": {"notes": ["It is a half-metal in HSE06: the minority spin has a gap of 4.42 eV, with the Fermi level about 2.2 eV above the gap's lower edge.", "In r²SCAN it is a half-metal too."]}, "run_times": {"this_property": ["HSE06 single point with band energies, 2 runs (12 atoms, 162 k-points, bands at 7 k-points, spin-polarised): 36 to 37 s each on 16 vCPUs (Intel Xeon).", "PBEsol+U single point, 5 runs (12 atoms, 36 k-points, spin-polarised): 5 to 8 s each on 4 vCPUs (Intel Xeon), summing to 37 s.", "PBEsol+U search for the lowest filling of the orbitals (12 atoms, 36 k-points, spin-polarised, light settings): 38 s on 4 vCPUs (Intel Xeon).", "PBEsol+U single point (12 atoms, 36 k-points, spin-polarised): 6 s on 4 vCPUs (Intel Xeon).", "Together these used 25 vCPU-minutes."]}}